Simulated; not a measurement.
{"title": "On CoCl₂(10-14), one Co atom takes 1 NMe₂ in exchange for the surface's halide", "sort": "ligand exchange", "process": "A model of a step in thermal atomic layer etching. Materials and reagents are varied systematically, so this pair needn't be a known or workable etch.", "surface": "CoCl₂(10-14). The reacting atom is one of the top Co atoms, chosen for its low coordination. It starts with 5 Cl as neighbours, of which no Cl is terminal.", "notation": "Each energy is that of its equation's right side less the left, so it's negative where energy is released. What isn't in square brackets is a gas. NMe₂ is dimethylamide.", "series": [{"series": "On chlorides, heavier halides and chlorinated surfaces, a metal atom takes 1 NMe₂ in exchange for the surface's halide", "what_changes": "the surface", "here": "CoCl₂(10-14)"}, {"series": "On the (10-14) face of a dichloride of the CdCl₂ type, a metal atom takes 1 NMe₂ in exchange for the surface's halide", "what_changes": "the compound", "here": "CoCl₂"}, {"series": "On CoCl₂(10-14), one Co atom takes 1 of an anionic ligand in exchange for the surface's halide", "what_changes": "the ligand", "here": "NMe₂"}, {"series": "On CoCl₂(10-14), one Co atom takes one NMe₂ after another", "what_changes": "their number", "here": 1}], "method": {"slab": "The slab was cut from the crystal, at r²SCAN+rVV10's lattice, as a stoichiometric and nonpolar one whose ending the learned potential PET-MAD chose. Both its sides were relaxed in r²SCAN+rVV10 before its lowest atoms were held. Its ions start in high spin, all parallel. The searches for lower electronic states keep that order, and no Hubbard U is used. For this record DFT relaxed all but the 18 held atoms of the slab's 72 (Co₂₄Cl₄₈), in a periodic cell of 12.70 by 12.70 Å at 67° (1.49 nm²) that is 27.5 Å high.", "dft": "Plane-wave PAW DFT in our DFT code, with a cutoff of 570 eV (around which the plane waves fade out), the Γ point alone, Gaussian smearing of 0.02 eV and a dipole correction. Each gas is one molecule in a box, at the same cutoff. Structures were converged on r²SCAN+rVV10's own forces, to 0.03 eV/Å unless a doubt says otherwise, by our optimiser, in which a learned potential only chooses the next point. Each energy is then a single point with a search for lower electronic states, magnetic ones included. The values in HSE06-D3(BJ), rev-vdW-DF2, RPBE and ωB97M-V are such single points on r²SCAN+rVV10's structures, and not those methods' own minima or saddles. RPBE has no dispersion term, so can put a state that dispersion binds, as it does a large adsorbed molecule, far too high.", "search": "Each changed surface was searched with the potential PET-MAD-S 1.6, learned from r²SCAN without spin, with D3(BJ) added, in 144 to 480 relaxations from random starts, short hot dynamics, ligands placed anew and hops of anions. That potential was shown Mg in place of Co, and Zn for the reacting atom. The lowest forms were then annealed and ranked again by a second learned potential, for further starts. Only forms in which every ligand is whole and bonded to the reacting atom, and no other metal atom has moved by over 1.6 Å, were counted. Those counts include a deeper search, from new starts and with more moves of anions, for the surface without its Co atom and 2 Cl. The vacancy was also searched without the limit on moves, which gained 0.1 eV at most. Molecules' shapes and spins were searched with the learned potential OrbMol-v2. DFT relaxed the lowest one or few of each, and its own lowest is given. A lower form may exist.", "crystal": "The bulk crystal is CoCl₂ in the space group R-3m, relaxed in r²SCAN+rVV10, with a 7×7×7 mesh of k-points. It starts as a ferromagnet, and its largest moment in μB ends at 2.7 in HSE06-D3(BJ), 2.5 in RPBE, 2.5 in rev-vdW-DF2, 2.6 in r²SCAN+rVV10 and 2.7 in ωB97M-V."}, "known_errors": ["This sort missed our check against the temperatures at which chlorosilanes and TiCl₄ begin to etch fluoride powders, which tests only an order. Over 17 cases, the energy of an atom's whole removal from one flat face in r²SCAN+rVV10 put 28 of 38 like pairs (74%) in the measured order, where the mark was 75% and chance gives 50%. Those cases rest on seven slabs, and no other ligand or sort of surface was tested.", "A search with twice the effort and another seed led DFT to a form of one of the changed surfaces over 0.1 eV lower in 11 of 46 repeated cases (by up to 1.33 eV). Those repeats were made without any deeper search. On halides, slabs with 1.5 to 2.1 times the atoms changed 12 cases' energies by 0.076 eV on average (2.1% of their mean size), and by at most 0.22. VASP, on the same structures and where it found the same total moments, changed 26 cases' energies by 0.035 eV on average (1.3% of their mean size), and by at most 0.18. A finer k-mesh changed 24 cases' energies by 0.007 eV on average (0.2% of their mean size), and by at most 0.08.", "With two or more ligands on the atom, one search alone can miss a far lower form. ", "Molecules and crystals passed our check of the changes between like cases, against measured or tabulated enthalpies, which include the vibrations that these energies lack. r²SCAN+rVV10's mean errors, with their shares of the enthalpies' mean size, were 0.17 eV (5%) for 19 sublimations of halides, 0.10 eV (9%) for 13 gaseous dimers and adducts, 0.31 eV (33%) for 9 gas reactions that each exchange two to four F for Cl (half of it from InF₃ alone) and 0.33 eV (35%) for 4 reactions that form gaseous acetylacetonates. In the first two groups its values mostly lie above the enthalpies. On r²SCAN+rVV10's structures the four shares were 4, 8, 50 and 52% in HSE06-D3(BJ); 11, 10, 39 and 46% in rev-vdW-DF2; 43, 42, 41 and 53% in RPBE; 4, 5, 35 and 24% in ωB97M-V.", "Energies are electronic ones, extrapolated to no smearing, with no zero-point, thermal or entropy terms and no spin–orbit coupling. They hold for this slab and coverage, and the slab's size wasn't varied for this case.", "These are differences between minima. No barrier was calculated, nor any decomposition of the ligands, and each gas is the one written molecule, though some would condense or form larger ones."], "values": [{"quantity": "energy to take up the last ligand from its acid", "definition": "[the starting surface] + HNMe₂ → [the surface with 1 NMe₂ on its Co atom and 1 Cl fewer] + HCl", "eV": {"r²SCAN+rVV10": 0.62, "HSE06-D3(BJ)": 0.75, "rev-vdW-DF2": 0.52, "RPBE": 0.92}, "agreement": "The 3 methods with dispersion agree on the sign, and span 0.23 eV, or 37% of r²SCAN+rVV10's value. RPBE, without dispersion, has the same sign as r²SCAN+rVV10."}, {"quantity": "energy for the atom to leave with its ligands", "definition": "[the surface with 1 NMe₂ on its Co atom and 1 Cl fewer] → [the surface without its Co atom and 2 Cl] + CoCl(NMe₂)", "eV": {"r²SCAN+rVV10": 3.07, "HSE06-D3(BJ)": 3.28, "rev-vdW-DF2": 2.31, "RPBE": 0.77}, "agreement": "The 3 methods with dispersion agree on the sign, and span 0.97 eV, or 32% of r²SCAN+rVV10's value. RPBE, without dispersion, has the same sign as r²SCAN+rVV10."}, {"quantity": "energy for the atom to leave as its plain halide", "definition": "[the starting surface] → [the surface without its Co atom and 2 Cl] + CoCl₂", "eV": {"r²SCAN+rVV10": 2.85, "HSE06-D3(BJ)": 3.03, "rev-vdW-DF2": 2.12, "RPBE": 0.88, "ωB97M-V": 3.11}, "agreement": "The 4 methods with dispersion agree on the sign, and span 0.99 eV, or 35% of r²SCAN+rVV10's value. RPBE, without dispersion, has the same sign as r²SCAN+rVV10."}, {"quantity": "energy of the whole removal from this site", "definition": "[the starting surface] + HNMe₂ → [the surface without its Co atom and 2 Cl] + CoCl(NMe₂) + HCl", "eV": {"r²SCAN+rVV10": 3.69, "HSE06-D3(BJ)": 4.03, "rev-vdW-DF2": 2.83, "RPBE": 1.68, "ωB97M-V": 4.19}, "agreement": "The 4 methods with dispersion agree on the sign, and span 1.36 eV, or 37% of r²SCAN+rVV10's value. RPBE, without dispersion, has the same sign as r²SCAN+rVV10."}, {"quantity": "energy of the whole removal from the bulk crystal", "definition": "[one Co atom's share of the bulk crystal] + HNMe₂ → CoCl(NMe₂) + HCl", "eV": {"r²SCAN+rVV10": 3.14, "HSE06-D3(BJ)": 3.36, "rev-vdW-DF2": 2.6, "RPBE": 1.58, "ωB97M-V": 3.46}, "agreement": "The 4 methods with dispersion agree on the sign, and span 0.86 eV, or 27% of r²SCAN+rVV10's value. RPBE, without dispersion, has the same sign as r²SCAN+rVV10."}], "notes": ["In rev-vdW-DF2 a slab has next to no gap where r²SCAN+rVV10 gives it one, so those values are less sure.", "HSE06-D3(BJ)'s values are less sure, since the program warned of the starting surface, the surface with 1 NMe₂ on its Co atom and 1 Cl fewer and the surface without its Co atom and 2 Cl (dispersion reference change).", "D3's coefficients for Co switch near these structures, by a step of about 0.05 eV for each such atom, so HSE06-D3(BJ)'s values, and any that build on them, are less sure."], "states": {"about": "All of these are r²SCAN+rVV10's, unless a key names another method. An atom's number is its place in the cell, and a bonded neighbour is any atom within about 1.3 times the sum of the covalent radii. Atoms' moments are Hirshfeld's. A slab's gap and edges are those of the whole thin slab at its k-points, surface states and underside included, so they aren't the material's own. Where a molecule has no bound empty level, its LUMO is a state of its box. The dipole is the whole cell's, and is positive where its positive end is on top. Numbers differ from state to state. Positions are those of the reacting atom, its ligands and their bonded neighbours, or of the atoms around a vacancy, with the vacuum along +z.", "each": [{"state": "the starting surface", "formula": "Co₂₄Cl₄₈", "bonded_neighbours_Å": {"Co15": "Cl63 2.32, Cl62 2.32, Cl44 2.35, Cl60 2.49, Cl45 2.49"}, "bonds_that_tie_it_to_the_surface_Å": {"Co15": [2.32, 2.32, 2.35, 2.49, 2.49]}, "bader_charges_e": {"Co15": 1.21}, "moments_muB": {"cell": 72.0, "Co15": 2.64, "sizes on the other Co": "2.62 to 2.64"}, "gap_eV": {"r²SCAN+rVV10": 1.56, "HSE06-D3(BJ)": 3.9}, "band_edges_from_the_vacuum_eV": {"r²SCAN+rVV10": {"highest_filled": -6.66, "lowest_empty": -5.1}, "HSE06-D3(BJ)": {"highest_filled": -7.62, "lowest_empty": -3.72}}, "dipole_e_Å": 0.01, "positions_Å": "Co15 14.56 9.95 13.64; Cl44 14.70 9.74 11.30; Cl45 14.06 7.51 13.74; Cl60 17.00 9.46 13.74; Cl62 15.25 12.11 14.14; Cl63 12.31 10.15 14.15"}, {"state": "the surface with 1 NMe₂ on its Co atom and 1 Cl fewer", "formula": "Co₂₄C₂H₆NCl₄₇", "other_starts_relaxed_by_dft_lie_higher_by_eV": [0.0, 0.44, 0.44], "bonded_neighbours_Å": {"Co15": "N72 2.00, Cl62 2.36, Cl44 2.37, Cl60 2.51, Cl45 2.56"}, "bonds_that_tie_it_to_the_surface_Å": {"Co15": [2.36, 2.37, 2.51, 2.56]}, "ligands'_bonds_to_metal_atoms_Å": ["NMe₂: N72–Co10 2.00, N72–Co15 2.00"], "rise_from_its_starting_place_Å": 0.17, "bader_charges_e": {"Co15": 1.19, "N72": -1.15, "sum over the ligands": -0.43}, "moments_muB": {"cell": 72.0, "Co15": 2.62, "N72": 0.18, "sizes on the other Co": "2.61 to 2.64"}, "gap_eV": {"r²SCAN+rVV10": 0.96, "HSE06-D3(BJ)": 3.05}, "band_edges_from_the_vacuum_eV": {"r²SCAN+rVV10": {"highest_filled": -5.76, "lowest_empty": -4.81}, "HSE06-D3(BJ)": {"highest_filled": -6.52, "lowest_empty": -3.48}}, "dipole_e_Å": 0.28, "positions_Å": "Co10 17.51 11.66 13.80; Co15 14.78 9.85 13.80; Cl44 14.76 9.71 11.44; Cl45 14.12 7.38 13.78; Cl60 17.20 9.16 13.77; Cl62 12.49 10.07 14.32; N72 15.64 11.51 14.51; C73 15.72 11.39 15.98; C74 14.86 12.69 14.15; H75 16.30 10.51 16.25; H76 14.72 11.30 16.42; H77 16.19 12.28 16.42; H78 14.79 12.78 13.07; H79 15.31 13.61 14.55; H80 13.84 12.63 14.55"}, {"state": "HNMe₂", "formula": "C₂H₇N", "bonded_neighbours_Å": {"H1": "N2 1.01"}, "bader_charges_e": {"H1": 0.34, "N2": -1.03}}, {"state": "HCl", "formula": "HCl", "bonded_neighbours_Å": {"H1": "Cl2 1.28"}, "bader_charges_e": {"H1": 0.29, "Cl2": -0.29}}, {"state": "the surface without its Co atom and 2 Cl", "formula": "Co₂₃Cl₄₆", "other_starts_relaxed_by_dft_lie_higher_by_eV": [0.93], "bonded_neighbours_Å": {"Cl43": "Co7 2.34, Co23 2.34", "Cl59": "Co10 2.22, Co23 2.44", "Cl60": "Co16 2.22, Co7 2.44", "Co23": "Cl43 2.34, Cl53 2.43, Cl59 2.44, Cl56 2.50, Cl50 2.50, Cl48 2.52", "Co7": "Cl43 2.34, Cl53 2.43, Cl60 2.44, Cl45 2.50, Cl32 2.51, Cl30 2.52", "Co10": "Cl59 2.22, Cl58 2.27, Cl57 2.29, Cl56 2.29", "Co16": "Cl60 2.22, Cl61 2.27, Cl47 2.29, Cl45 2.29"}, "moments_muB": {"cell": 69.0, "sizes on the other Co": "2.60 to 2.64"}, "gap_eV": {"r²SCAN+rVV10": 1.39, "HSE06-D3(BJ)": 3.7}, "dipole_e_Å": 0.09, "positions_Å": "Co7 14.15 7.48 11.44; Co10 18.08 11.65 13.58; Co16 11.62 7.37 13.58; Co23 16.99 9.37 11.44; Cl43 14.69 9.75 11.33; Cl59 17.01 9.72 13.85; Cl60 13.81 7.60 13.85"}, {"state": "CoCl(NMe₂)", "formula": "CoC₂H₆NCl", "other_starts_relaxed_by_dft_lie_higher_by_eV": [0.0], "bonded_neighbours_Å": {"Co1": "N3 1.80, Cl2 2.08"}, "bader_charges_e": {"Co1": 0.93, "Cl2": -0.62, "N3": -1.11}, "moments_muB": {"molecule": 3.0, "Co1": 2.43, "N3": 0.32, "Cl2": 0.13}, "homo_lumo_gap_eV": {"r²SCAN+rVV10": 1.97, "HSE06-D3(BJ)": 3.26}, "positions_Å": "Co1 8.43 9.89 8.68; Cl2 9.23 11.55 9.65; N3 8.05 8.35 7.82; C4 6.69 8.05 7.43; C5 8.96 7.29 7.46; H6 6.34 7.12 7.90; H7 6.62 7.91 6.34; H8 6.01 8.85 7.71; H9 8.68 6.34 7.93; H10 9.98 7.54 7.76; H11 8.95 7.13 6.37"}, {"state": "CoCl₂", "formula": "CoCl₂", "bonded_neighbours_Å": {"Co1": "Cl2 2.06, Cl3 2.06"}, "bader_charges_e": {"Co1": 1.06, "Cl3": -0.53}, "moments_muB": {"molecule": 3.0, "Co1": 2.58, "Cl2": 0.21, "Cl3": 0.21}}]}, "run_times": ["r²SCAN+rVV10 relaxation in our DFT code, with the learned potential PET-MAD choosing the steps, 9 runs (69 to 80 atoms): 333 to 1,220 s each on 16 vCPUs (AMD EPYC, Intel Xeon).", "r²SCAN+rVV10 single point in our DFT code, with a search for lower electronic states, 9 runs (69 to 80 atoms): 234 to 897 s each on 16 vCPUs (AMD EPYC, AMD EPYC 9755, Intel Xeon, Intel Xeon 6975P-C).", "search for low forms with the learned potential PET-MAD and D3(BJ), 5 runs (69 to 80 atoms): 520 to 1,533 s each on 16 vCPUs (AMD EPYC, Intel Xeon).", "search for low forms with the learned potential PET-MAD and D3(BJ) (72 atoms): 906 s on 32 vCPUs (Intel Xeon).", "rev-vdW-DF2 single point in our DFT code, with a search for lower electronic states, 4 runs (69 to 80 atoms): 100 to 455 s each on 16 vCPUs (AMD EPYC, Intel Xeon).", "RPBE single point in our DFT code, with a search for lower electronic states, 4 runs (69 to 80 atoms): 73 to 212 s each on 16 vCPUs (AMD EPYC, Intel Xeon).", "HSE06-D3(BJ) single point in our DFT code, with a search for lower electronic states, 3 runs (69 to 80 atoms): 38 to 58 s each on one H100.", "ωB97M-V single point in our DFT code, with a search for lower electronic states, 3 runs (69 to 72 atoms): 124 to 126 s each on one H200.", "anneals by molecular dynamics, and relaxations with a learned potential, and not DFT, 3 runs (69 to 80 atoms): 106 to 108 s each on one shared H100.", "search for a molecule's low forms with the learned potential OrbMol-v2, 4 runs (2 to 11 atoms): 9 to 54 s each on 8 vCPUs (AMD EPYC).", "r²SCAN+rVV10 relaxation of a molecule in our DFT code, with the learned potential OrbMol-v2 choosing the steps, 5 runs (2 to 11 atoms): 13 to 1,848 s each on 16 vCPUs (AMD EPYC, Intel Xeon).", "r²SCAN+rVV10 single point of a molecule in our DFT code, with a search for lower electronic states, 3 runs (2 to 10 atoms): 37 to 79 s each on 8 vCPUs (AMD EPYC).", "rev-vdW-DF2 single point of a molecule in our DFT code, with a search for lower electronic states, 3 runs (2 to 10 atoms): 21 to 40 s each on 8 vCPUs (AMD EPYC).", "RPBE single point of a molecule in our DFT code, with a search for lower electronic states, 3 runs (2 to 10 atoms): 9 to 25 s each on 8 vCPUs (AMD EPYC).", "HSE06-D3(BJ) single point of a molecule in our DFT code, with a search for lower electronic states, 2 runs (2 to 10 atoms): 17 to 29 s each on 8 vCPUs (AMD EPYC).", "ωB97M-V single point of a molecule in our DFT code, with a search for lower electronic states, 2 runs (2 to 10 atoms): 60 to 83 s each on 8 vCPUs (AMD EPYC).", "r²SCAN+rVV10 single point of a molecule in our DFT code, with a search for lower electronic states, 2 runs (11 atoms): 235 to 290 s each on 16 vCPUs (Intel Xeon).", "rev-vdW-DF2 single point of a molecule in our DFT code, with a search for lower electronic states (11 atoms): 57 s on 16 vCPUs (AMD EPYC).", "RPBE single point of a molecule in our DFT code, with a search for lower electronic states (11 atoms): 68 s on 16 vCPUs (Intel Xeon).", "HSE06-D3(BJ) single point of a molecule in our DFT code, with a search for lower electronic states (11 atoms): 18 s on one H100.", "ωB97M-V single point of a molecule in our DFT code, with a search for lower electronic states (11 atoms): 50 s on one H100.", "HSE06-D3(BJ) single point of a molecule in our DFT code, with a search for lower electronic states (3 atoms): 17 s on one H200.", "ωB97M-V single point of a molecule in our DFT code, with a search for lower electronic states (3 atoms): 27 s on one H200.", "HSE06-D3(BJ) single point in our DFT code, with a search for lower electronic states (69 atoms): 52 s on one H200.", "r²SCAN+rVV10 single point of the bulk crystal in our DFT code, with a search for lower electronic states (3 atoms): 8 s on 16 vCPUs (AMD EPYC).", "rev-vdW-DF2 single point of the bulk crystal in our DFT code, with a search for lower electronic states (3 atoms): 6 s on 16 vCPUs (AMD EPYC).", "RPBE single point of the bulk crystal in our DFT code, with a search for lower electronic states (3 atoms): 6 s on 16 vCPUs (AMD EPYC).", "HSE06-D3(BJ) single point of the bulk crystal in our DFT code, with a search for lower electronic states (3 atoms): 100 s on 16 vCPUs (AMD EPYC).", "ωB97M-V single point of the bulk crystal in our DFT code, with a search for lower electronic states (3 atoms): 30 s on one H200."]}